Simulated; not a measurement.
{"formula": "Ba3Ta2N5F2", "space_group": "I4/mmm", "property": "orbital make-up of the electronic states", "method": {"name": "r²SCAN, with Löwdin's projections of the states", "program": "our DFT code", "known_error": "In our tests on 61 crystals, our DFT code and VASP agreed within 0.05 eV on a centre and 1 point on a share nine times in ten, but another choice of orbitals often changes a share by 10 to 60% of itself, and typically moves a centre by 0.1 eV, or by 0.3 for an early metal's d and 0.7 for a metal's p."}, "notes": ["Our DFT code projects the states on free atoms' orbitals, made orthogonal by Löwdin's method, and our own script averages over energy, so counts and shares are approximate.", "The values leave out spin–orbit coupling."], "caution": "The crystal's structure or ground state is in some doubt; see the notes after the results.", "structure": {"cell": {"a": 4.037, "c": 23.846}, "sites": [["Ba", "2a", 0, 0, 0], ["Ba", "4e", 0, 0, 0.1786], ["Ta", "4e", 0, 0, 0.4181], ["N", "2b", 0, 0, 0.5], ["N", "8g", 0, 0.5, 0.0987], ["F", "4e", 0, 0, 0.2933]], "relaxed_in": "r²SCAN", "starting_structure": "a calculated one from the Alexandria database"}, "values": {"filled_shells": null, "shares_at_the_fermi_level_percent": null}, "ground_state": {"method": "r²SCAN", "program": "our DFT code", "energy_above_hull_meV_per_atom": 66, "magnetic_order": "ferromagnetic", "kind_of_order_is_decided_in_this_method": false}, "notes_on_the_results": {"notes": ["A run for this analysis departs from the ground state's: a moment differs by 0.32 μB. So one of the two isn't converged, or they are in different states. For that reason its figures, which follow, don't count as the crystal's values. Filled states per atom, of the shells that this analysis covers, with their centre, and in brackets their mean energies around the 10% and the 90% mark: Ba 5p, 5.9 electrons at −11.99 eV (−13.26 to −10.46); Ta 5d, 2.8 electrons at −3.49 eV (−4.96 to −1.84); N 2p, 4.2 electrons at −2.49 eV (−4.42 to −0.61); F 2p, 5.8 electrons at −5.08 eV (−5.38 to −4.63). Energies are from the Fermi level, and states are counted down to −12 eV, or −17 for Ba 5p. A shell may have gaps between its marks, and a little weight in a distant band can pull either one far out.", "A run for this analysis departs from the ground state's: a moment differs by 0.32 μB. So one of the two isn't converged, or they are in different states. For that reason its figures, which follow, don't count as the crystal's values. States at the Fermi level, per eV and per atom of each element: Ba 5d 0.045, Ta 5d 0.018, N 2p 0.375 and F 2p 0.004. So the states there are 6% Ba 5d, 2% Ta 5d, 88% N 2p and 4% in other orbitals. The d shell of Ba is wide enough to take in part of its neighbours' states, so its share can be too high. All the states, of both spins, per eV and atom: 0.178 at the Fermi level. Below it they average 0.309 over 0.3 eV and 0.383 over 1.5 eV, and above it 0.113 and 0.056. Within 1.5 eV of the Fermi level, and averaged over about 0.1 eV, that density is highest (0.52) at −0.80 eV. Unaveraged, it is under 0.002, as in a gap or a very light band, from about +0.91 to +1.56 eV.", "The remaining notes are on the crystal's structure and ground state.", "The magnetic order is undecided, since the lowest states are too close to rank with confidence. DFT often gives a metal weak moments that the real one lacks, so this one's may not be real."]}, "run_times": {"this_property": ["Our DFT code, r²SCAN single point with density of states, 2 runs (12 atoms, 9×9×9 k-mesh, 17×17×17 k-mesh for the density of states, spin-polarised): 69 to 93 s each on 16 vCPUs.", "Our DFT code, r²SCAN single point with density of states, 4 runs (12 atoms, 14×14×14 k-mesh, 17×17×17 k-mesh for the density of states, spin-polarised): 4.4 to 5.8 min each on 32 vCPUs, summing to 19 min.", "Our DFT code, r²SCAN single point with density of states, with its SCF unconverged, 4 runs (12 atoms, 14×14×14 k-mesh, 17×17×17 k-mesh for the density of states, spin-polarised): 6.1 to 10 min each on 16 vCPUs, summing to 31 min.", "Together these used 19 vCPU-hours.", "Of these, the runs added for the analysis of the shells (methods run: r²SCAN) used 10 vCPU-hours.", "Of these, the runs added for the analysis of the Fermi level (methods run: r²SCAN) used 9.4 vCPU-hours.", "A calculation may also rest on runs that weren't added for it."]}}